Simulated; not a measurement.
{"formula": "Zr2Co3", "space_group": "Immm", "property": "orbital make-up of the electronic states", "method": {"name": "r²SCAN, with Löwdin's projections of the states", "program": "our DFT code", "known_error": "In our tests on 61 crystals, our DFT code and VASP agreed within 0.05 eV on a centre and 1 point on a share nine times in ten, but another choice of orbitals often changes a share by 10 to 60% of itself, and typically moves a centre by 0.1 eV, or by 0.3 for an early metal's d and 0.7 for a metal's p."}, "notes": ["Our DFT code projects the states on free atoms' orbitals, made orthogonal by Löwdin's method, and our own script averages over energy, so counts and shares are approximate.", "A shell's centre is the mean energy of the middle 80% of its filled states, over all its element's atoms, and its marks are the means around their 10% and 90% points. Its count includes its share of the bonds, so a formally empty shell has one too.", "Energies are from the Fermi level, and states are counted down to −12 eV, or −17 for Zr 4d. A shell may have gaps between its marks, so its centre is a mean and needn't be a level. Weight in a distant band can pull a mark far out, and the centre too.", "Densities of states are of both spins, and are converged to about 5%, except beside narrow peaks and in dips. Those at the Fermi level are averaged over about 0.1 eV, so beside a steep edge they take in its tail.", "The rest of the states lies in shells that aren't named, such as most elements' outer s, or in no orbital, as between the atoms. Most metals' empty p shells aren't projected on, so their neighbours' counts and shares take in part of that weight.", "The remaining notes are on the crystal's structure and ground state.", "r²SCAN puts the magnetic metals Cr, Fe and Co too low in energy beside many of their compounds, so one that has been made can seem unstable, most of all where that element is among its competing phases.", "r²SCAN can give a metal moments that are too large, or that the real one lacks, and can choose the wrong order."], "caution": "The crystal's structure or ground state is in some doubt; see the notes after the results.", "structure": {"cell": {"a": 3.774, "b": 5.184, "c": 7.876}, "sites": [["Zr", "4i", 0, 0, 0.2997], ["Co", "2b", 0, 0.5, 0.5], ["Co", "4g", 0, 0.2576, 0]], "relaxed_in": "r²SCAN", "starting_structure": "a calculated one from the Alexandria database"}, "values": {"filled_shells": {"Zr 4d": {"electrons_per_atom": 3.1, "centre_eV": -2.29, "lower_mark_eV": -4.4, "upper_mark_eV": -0.4}, "Co 3d": {"electrons_per_atom": 7.8, "centre_eV": -2.53, "lower_mark_eV": -4.2, "upper_mark_eV": -0.9}}, "states_at_the_fermi_level_per_eV_per_atom": 0.9, "mean_states_per_eV_per_atom_in_ranges_from_the_fermi_level": {"−1.5 to 0 eV": 1.0, "−0.3 to 0 eV": 0.78, "0 to 0.3 eV": 0.89, "0 to 1.5 eV": 1.15}, "shares_at_the_fermi_level_percent": {"Co 3d": 47, "Zr 4d": 38, "the rest": 15}, "states_at_the_fermi_level_per_eV_per_atom_of_its_element": {"Zr 4d": 0.86, "Co 3d": 0.7}}, "ground_state": {"method": "r²SCAN", "program": "our DFT code", "energy_above_hull_meV_per_atom": 100, "magnetic_order": "antiferromagnetic"}, "notes_on_the_results": {"notes": ["Within 1.5 eV of the Fermi level the density of states, per eV and atom and averaged over about 0.1 eV, is highest (1.53) at +0.45 eV. Within 1.5 eV of the Fermi level it is lowest (0.63) at −0.35 eV.", "The remaining notes are on the crystal's structure and ground state.", "In its magnetic order, a distortion strains the crystal by up to 1.1% and shifts atoms by up to 0.01 Å, which is averaged out in the structure that is given."]}, "run_times": {"this_property": ["Our DFT code, r²SCAN single point with density of states (10 atoms, 10×10×10 k-mesh, 19×19×19 k-mesh for the density of states, spin-polarised): 84 s on 16 vCPUs (AMD EPYC)."]}}